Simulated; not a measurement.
{"formula": "AuGaS2", "space_group": "I-42d", "property": "effective masses", "method": {"name": "r²SCAN without spin–orbit coupling or phonons, as the bare bands' conductivity masses, averaged over each edge's carriers at 300 K", "program": "The DFT code and BoltzTraP2 26.3.1"}, "notes": ["A carrier's mass is the harmonic mean over directions.", "The distance to the next band is the least at one k-point, among the states within 0.1 eV of the edge.", "Spin–orbit coupling on its heavy atoms can change the masses markedly.", "The remaining notes are on the crystal's structure and ground state.", "The ground state's two gaps alone don't show whether spin–orbit coupling has inverted the bands.", "With spin–orbit coupling a gap in r²SCAN is usually too narrow, unless the bands are inverted, so it needn't be nearer the real one than the gap without."], "caution": "Some of these results are doubtful; see the notes after them.", "values": {"electron_mass_mₑ": 0.099, "electron_masses_by_direction_mₑ": {"in the ab plane": 0.11, "along c": 0.081}, "electron_density_of_states_mass_mₑ": 0.091, "effective_density_of_conduction_states_at_300_K_per_cm3": 6.9e+17, "conduction_bottom_at": "Γ", "distance_to_the_next_conduction_band_eV": 2.29, "hole_mass_mₑ": 0.59, "hole_masses_by_direction_mₑ": {"in the ab plane": 1.0, "along c": 0.32}, "hole_density_of_states_mass_mₑ": 0.78, "effective_density_of_valence_states_at_300_K_per_cm3": 1.7e+19, "valence_top_at": "Γ", "distance_to_the_next_valence_band_eV": 0.23}, "structure": {"cell": {"a": 5.652, "c": 10.593}, "sites": [["Au", "4a", 0, 0, 0], ["Ga", "4b", 0, 0, 0.5], ["S", "8d", 0.2821, 0.25, 0.125]], "relaxed_in": "r²SCAN", "starting_structure": "a calculated one from the Alexandria database"}, "ground_state": {"method": "r²SCAN", "program": "dft", "energy_above_hull_meV_per_atom": 107, "magnetic_order": "none"}, "notes_on_the_results": {"notes": ["The gap of these bands, 0.37 eV, is well under HSE06's with spin–orbit coupling, 0.89, so a light band's mass is probably too light.", "The remaining notes are on the crystal's structure and ground state.", "Another structure of this formula, one built by analogy with a form of AgGaS₂, in space group Cc, lies 73 meV per atom below the crystal.", "In r²SCAN, a gap as narrow as this crystal's is often half the real one, or less."], "on_the_method": {"known_error": "These bands' gap is far from HSE06's, which our tests don't cover, and a light band's mass can then be off by a factor of two or more."}}, "run_times": {"this_property": ["r²SCAN single point with band energies, 3 runs (8 atoms, 147 k-points): from 16 s (bands at 46 k-points) to 32 s (bands at 139 k-points) on 4 vCPUs (Intel Xeon), summing to 65 s.", "r²SCAN single point with band energies, 3 runs (8 atoms, 147 k-points): from 10 s (bands at 204 k-points) to 22 s (bands at 320 k-points) on 16 vCPUs, summing to 46 s.", "BoltzTraP2, band interpolation and Boltzmann transport (8 atoms, 4 bands, 415 irreducible k-points): 22 s on 4 vCPUs (AMD EPYC).", "Together these used 18 vCPU-minutes."]}}